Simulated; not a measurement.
{"title": "Si₂H₆(g) → SiH₃* + SiH₃*, at the two atoms of one dimer (bare Si and bare Si) on otherwise H-covered Si₀.₂₅Ge₀.₇₅(001)-2×1, strained to the lattice of Si (−3.0%)", "sort": "dissociative adsorption", "process": "epitaxy on Si₀.₂₅Ge₀.₇₅ from the vapour, or its doping, pretreatment or contamination", "equation": "Si₂H₆(g) → SiH₃* + SiH₃*", "surface": "H-covered Si₀.₂₅Ge₀.₇₅(001)-2×1, strained to the lattice of Si (−3.0%): rows of dimers, eight to a cell. Each dangling bond bears H, except at the reacting site. The site is the two atoms of one dimer (Si and Si), which are bare. What it costs to uncover a site isn't counted. In the equation, * marks a group on the surface.", "molecules": ["disilane"], "series": [{"series": "dissociative adsorption, as the crystal changes (reaction: Si₂H₆(g) → SiH₃* + SiH₃*; face: (001)-2×1; cover of the other sites: H; strain: that of growth on Si; at the two atoms of one dimer (bare Si and bare Si))", "what_changes": "the crystal", "here": "Si₀.₂₅Ge₀.₇₅"}, {"series": "dissociative adsorption, as the strain changes (reaction: Si₂H₆(g) → SiH₃* + SiH₃*; crystal: Si₀.₂₅Ge₀.₇₅; face: (001)-2×1; cover of the other sites: H; at the two atoms of one dimer (bare Si and bare Si))", "what_changes": "the strain", "here": "that of growth on Si"}, {"series": "dissociative adsorption, as the reaction changes (crystal: Si₀.₂₅Ge₀.₇₅; face: (001)-2×1; cover of the other sites: H; strain: that of growth on Si; at the two atoms of one dimer (bare Si and bare Si))", "what_changes": "the reaction", "here": "Si₂H₆(g) → SiH₃* + SiH₃*"}], "method": {"slab": "The slab has 7 atomic layers, and was built, before its strain, at the weighted mean of the r²SCAN+rVV10 lattice constants of Si and Ge. Its atoms are in one fixed random arrangement, apart from the site's, and other arrangements would give other values. Its lowest two layers are held, as is the underside's ending of H. The top's reconstruction and cover were chosen, and weren't tested against others. For this record DFT relaxed all but the 64 held atoms of the slab's 158 (Ge₈₃Si₂₉H₄₆), in a periodic cell of 15.37 by 15.37 Å at 90° (2.36 nm²) that is 27.5 Å high.", "dft": "Plane-wave PAW DFT in our DFT code, with a cutoff of 510 eV (around which the plane waves fade out), the single k-point (0.25, 0.25), Gaussian smearing of 0.02 eV and a dipole correction. Each gas is one molecule in a box, at the same cutoff. Structures were converged on r²SCAN+rVV10's own forces, to 0.03 eV/Å unless a doubt says otherwise, by our optimiser, in which a learned potential only chooses the next point. Each energy is then a single point with a search for lower electronic states, magnetic ones included. The values in HSE06-D3(BJ), rev-vdW-DF2 and RPBE are such single points on r²SCAN+rVV10's structures, and not those methods' own minima or saddles. RPBE has no dispersion term, so can put a state that dispersion binds, as it does a large adsorbed molecule, far too high.", "search": "Paths were searched with the potential PET-MAD (PET-MAD-S 1.6, learned from r²SCAN without spin), with D3(BJ) added. From 2 choices of reacting atoms it relaxed 125 poses with the bonds half made, tried to climb from 21 of them to saddles, and drove the bonds from 10 other starts, and found 13 paths, repeats included. 6 of the lowest paths were then tried in DFT. The record gives one that runs downhill from the gas if there is one, and otherwise the lowest, preferring those without side reactions. Each saddle has a negative curvature in DFT, and was followed down on both sides. A lower path, or another reaction altogether, may exist. Any barrier between the gas and the path's start wasn't searched for in DFT.", "clusters": "A value “on a cluster” is the slab's in HSE06-D3(BJ), plus the named method's less HSE06-D3(BJ)'s on H18Ge6Si5, which is cut from each structure around the reacting atoms, with H on its 12 cut bonds. A gas is its own cluster. Those runs are our DFT code's, all-electron and scalar-relativistic, with the functionals in x2c-TZVPPall with added diffuse functions, and with no counterpoise correction. Whatever the cluster leaves out, such as most of a molecule's binding by dispersion, stays the hybrid's. As a test of the cut, the change from r²SCAN+rVV10 to HSE06-D3(BJ) in the barrier differs by 0.00 eV between cluster and slab, or 1% of that value.", "zero_point_terms": "They are harmonic, from the vibrations of 14 atoms at and around the reacting bonds, with all the others held. Each is for r²SCAN+rVV10's own states, and needn't suit a method whose value is between others.", "warnings": "The optimiser's points go through the program's interface for dynamics, which can warn of a trajectory's energy whenever the search jumps to an unrelated structure. A real change of electronic state at a given structure shows against its single point, and is then listed as a doubt."}, "known_errors": ["This sort of step missed our check against measurements. Against 3 measured activation energies of hydrides' and HCl's sticking on Si(001) and Ge(001), with zero-point terms added and the lowest of our mechanisms for each, r²SCAN+rVV10 was off by 0.33 eV on average (98% of their mean size), and too low in each. On the same structures the error was 0.26 eV (77%) in HSE06-D3(BJ), 0.21 eV (62%) in rev-vdW-DF2, 0.19 eV (57%) in RPBE. An apparent activation energy of sticking is only a rough measure of the saddle's energy from the gas.", "In 94 random steps of this kind, a second search with two to four times the tries found a path more than 0.1 eV lower, or one with no barrier, in 6, where barriers averaged 1.0 eV. Six slower ones hadn't ended, and neither search can find a mechanism that wasn't among its routes.", "On our structures, mostly of non-metals, VASP's single points repeated 133 of r²SCAN+rVV10's barriers to 0.008 eV on average (1% of their mean size), and 159 reaction energies to 0.012 eV (1%). A finer k-mesh moved such values by under 0.01 eV on average (under 1%), and by 0.17 eV at most.", "Energies are electronic ones, extrapolated to no smearing, with no zero-point, thermal or entropy terms and no spin–orbit coupling. They hold for this slab and coverage, and the slab's size wasn't varied for this case."], "reacting_bonds": {"site_and_mechanism": "SiH₃ goes to a surface Si atom and SiH₃ to the other", "bonds_to_form": ["Si159–Si12", "Si160–Si11"], "bonds_to_break": ["Si159–Si160"]}, "outcome": "One saddle was found on the path.", "values": [{"quantity": "barrier", "definition": "The energy of the saddle less that of the adsorbed complex. The path itself starts 0.10 eV above the latter, and no barrier between those two was calculated.", "eV": {"r²SCAN+rVV10": 0.43, "HSE06-D3(BJ)": 0.37, "rev-vdW-DF2": 0.44, "RPBE": 0.55, "ωB97M-V on a cluster": 0.44}, "agreement": "The slab's 3 methods with dispersion span 0.07 eV, or 16% of r²SCAN+rVV10's value.", "zero_point_term_to_add_eV": {"r²SCAN+rVV10": 0.01}}, {"quantity": "saddle's energy from the gas", "definition": "The energy of the saddle less that of the reactants apart. It's negative where the saddle lies below the gas's level.", "eV": {"r²SCAN+rVV10": -0.04, "HSE06-D3(BJ)": -0.3, "rev-vdW-DF2": 0.0, "RPBE": 0.84, "ωB97M-V on a cluster": -0.17}, "agreement": "The slab's 3 methods with dispersion span 0.30 eV. RPBE, without dispersion, has the opposite sign to r²SCAN+rVV10.", "zero_point_term_to_add_eV": {"r²SCAN+rVV10": 0.03}}, {"quantity": "reverse barrier", "definition": "The energy of the saddle less that of the path's end.", "eV": {"r²SCAN+rVV10": 2.58, "HSE06-D3(BJ)": 2.53, "rev-vdW-DF2": 2.35, "RPBE": 2.59, "ωB97M-V on a cluster": 2.57}, "agreement": "The slab's 3 methods with dispersion span 0.23 eV, or 9% of r²SCAN+rVV10's value.", "zero_point_term_to_add_eV": {"r²SCAN+rVV10": -0.01}}, {"quantity": "largest rise", "definition": "Each method's own largest rise from one state to a later one, between the reactants and the products, among the states that it calculated. In r²SCAN+rVV10 it's from the adsorbed complex to the saddle.", "eV": {"r²SCAN+rVV10": 0.43, "HSE06-D3(BJ)": 0.37, "rev-vdW-DF2": 0.44, "RPBE": 0.84, "ωB97M-V on a cluster": 0.44}, "agreement": "The slab's 3 methods with dispersion span 0.07 eV, or 16% of r²SCAN+rVV10's value.", "zero_point_term_to_add_eV": {"r²SCAN+rVV10": 0.01}}, {"quantity": "adsorption energy", "definition": "The energy of the adsorbed complex less that of the reactants apart. It's negative where the gas binds, before it reacts. Only places near the reacting sites were searched.", "eV": {"r²SCAN+rVV10": -0.47, "HSE06-D3(BJ)": -0.68, "rev-vdW-DF2": -0.45, "RPBE": 0.29, "ωB97M-V on a cluster": -0.61}, "agreement": "The slab's 3 methods with dispersion agree on the sign, and span 0.23 eV, or 49% of r²SCAN+rVV10's value. RPBE, without dispersion, has the opposite sign to r²SCAN+rVV10.", "zero_point_term_to_add_eV": {"r²SCAN+rVV10": 0.02}}, {"quantity": "reaction energy", "definition": "The energy of the path's end less that of the reactants apart. It's negative where the step releases energy. The product is the minimum in which this path ends, and may not be the lowest.", "eV": {"r²SCAN+rVV10": -2.63, "HSE06-D3(BJ)": -2.83, "rev-vdW-DF2": -2.35, "RPBE": -1.76, "ωB97M-V on a cluster": -2.74}, "agreement": "The slab's 3 methods with dispersion agree on the sign, and span 0.48 eV, or 18% of r²SCAN+rVV10's value. RPBE, without dispersion, has the same sign as r²SCAN+rVV10.", "zero_point_term_to_add_eV": {"r²SCAN+rVV10": 0.04}}], "rate_constants": {"about": "log₁₀ of rates in s⁻¹ over one saddle at one site, by harmonic transition-state theory. Each takes its method's energies, and r²SCAN+rVV10's quantum vibrations of the atoms that the zero-point terms cover, with those under 50 cm⁻¹ raised to that. The spread is that of the methods with dispersion. It isn't the whole error, since tunnelling, other paths, anharmonic motion and the other atoms' entropy are left out. None is given where a barrier is too low for the theory, or from a molecule that the method binds by under 3kT. They haven't been checked against measurements, and aren't rates of growth or etching.", "tables": [{"of": "From the gas over the saddle. It's for a free site and an ideal gas at 1 Torr, and holds while adsorbed molecules mostly desorb again. None is given where they would mostly fill the site.", "rates": [{"celsius": 300, "log10_per_second": {"r²SCAN+rVV10": 1.2, "HSE06-D3(BJ)": 3.4, "rev-vdW-DF2": 0.8, "RPBE": -6.6, "ωB97M-V on a cluster": 2.3}, "spread_in_decades": 2.6}, {"celsius": 400, "log10_per_second": {"r²SCAN+rVV10": 1.2, "HSE06-D3(BJ)": 3.2, "rev-vdW-DF2": 0.9, "RPBE": -5.3, "ωB97M-V on a cluster": 2.2}, "spread_in_decades": 2.3}, {"celsius": 500, "log10_per_second": {"r²SCAN+rVV10": 1.3, "HSE06-D3(BJ)": 3.0, "rev-vdW-DF2": 1.0, "RPBE": -4.4, "ωB97M-V on a cluster": 2.1}, "spread_in_decades": 2.0}]}, {"of": "From the adsorbed complex over the saddle. The molecule can desorb instead, so this doesn't rank gases by how readily they react.", "rates": [{"celsius": 300, "log10_per_second": {"r²SCAN+rVV10": 8.1, "HSE06-D3(BJ)": 8.6, "rev-vdW-DF2": 8.0, "RPBE": null, "ωB97M-V on a cluster": 8.0}, "spread_in_decades": 0.6}, {"celsius": 400, "log10_per_second": {"r²SCAN+rVV10": 8.7, "HSE06-D3(BJ)": 9.1, "rev-vdW-DF2": 8.6, "RPBE": null, "ωB97M-V on a cluster": 8.6}, "spread_in_decades": 0.5}, {"celsius": 500, "log10_per_second": {"r²SCAN+rVV10": 9.1, "HSE06-D3(BJ)": 9.5, "rev-vdW-DF2": 9.0, "RPBE": null, "ωB97M-V on a cluster": 9.0}, "spread_in_decades": 0.5}]}, {"of": "Backwards from the path's end over the saddle.", "rates": [{"celsius": 300, "log10_per_second": {"r²SCAN+rVV10": -10.8, "HSE06-D3(BJ)": -10.4, "rev-vdW-DF2": -8.8, "RPBE": -10.9, "ωB97M-V on a cluster": -10.7}, "spread_in_decades": 2.0}, {"celsius": 400, "log10_per_second": {"r²SCAN+rVV10": -7.5, "HSE06-D3(BJ)": -7.1, "rev-vdW-DF2": -5.7, "RPBE": -7.5, "ωB97M-V on a cluster": -7.4}, "spread_in_decades": 1.8}, {"celsius": 500, "log10_per_second": {"r²SCAN+rVV10": -5.0, "HSE06-D3(BJ)": -4.6, "rev-vdW-DF2": -3.5, "RPBE": -5.0, "ωB97M-V on a cluster": -4.9}, "spread_in_decades": 1.5}]}]}, "notes": ["HSE06-D3(BJ)'s values, and those on a cluster that build on them, are less sure, since the program warned of the surface before the step (dispersion reference change)."], "states": {"about": "All of these are r²SCAN+rVV10's, unless a key names another method. An atom's number is its place in the cell, and a bonded neighbour is any atom within about 1.3 times the sum of the covalent radii, which at a saddle can be a mere contact. Energies count from the surface before the step, with any arriving gas far away. An imaginary wavenumber is from DFT's curvature along a direction that the optimiser's model gave, so its size is a lower limit. Stiff vibrations are the harmonic ones above 1300 cm⁻¹, of the atoms around the reacting bonds alone. Bader's charges are left out where their basins were doubtful, and on a slab with covalent bonds between like atoms, where their signs can mislead. Löwdin's are on another scale, and are too positive by the electrons that their orbitals miss, as their mean shows. A slab's gap and edges are those of the whole thin slab at its k-points, surface states and underside included, so they aren't the material's own. Those points omit Γ, so they can overstate even the slab's gap, and serve only to compare states. Where a molecule has no bound empty level, its LUMO is a state of its box. The dipole is the whole cell's, and is positive where its positive end is on top.", "in_order": [{"state": "the surface before the step", "is": "a minimum", "bonded_neighbours_Å": {"Si11": "Si12 2.32, Ge23 2.35, Ge27 2.36", "Si12": "Si11 2.32, Ge24 2.41, Ge28 2.42"}, "loewdin_charges_e": {"Si11": 0.28, "Si12": -0.09, "mean of all atoms": 0.03}, "gap_eV": {"r²SCAN+rVV10": 1.16, "HSE06-D3(BJ)": 1.55}, "band_edges_from_the_vacuum_eV": {"r²SCAN+rVV10": {"highest_filled": -4.99, "lowest_empty": -3.83}, "HSE06-D3(BJ)": {"highest_filled": -5.17, "lowest_empty": -3.62}}, "dipole_e_Å": 0.17}, {"state": "the arriving gas", "is": "a molecule of Si₂H₆", "lengths_Å": {"Si159–Si160": 2.34}, "stiff_vibrations_per_cm": [2209, 2214, 2215, 2216, 2224, 2225], "bonded_neighbours_Å": {"Si159": "H164 1.48, H165 1.48, H166 1.48, Si160 2.34", "Si160": "H163 1.48, H162 1.48, H161 1.48, Si159 2.34"}, "loewdin_charges_e": {"Si159": 0.4, "Si160": 0.4, "mean of all atoms": 0.05}, "homo_lumo_gap_eV": {"r²SCAN+rVV10": 7.19, "HSE06-D3(BJ)": 7.45}}, {"state": "the adsorbed complex", "is": "a minimum off the path, the lowest that was found with the gas whole, which may lie at another site", "energy_eV": -0.47, "lengths_Å": {"Si159–Si160": 2.33, "H161–Si11": 1.85, "Si160–Si11": 3.21}, "stiff_vibrations_per_cm": [1853, 2216, 2222, 2230, 2237, 2244], "bonded_neighbours_Å": {"Si11": "H161 1.85, Ge23 2.37, Ge27 2.38, Si12 2.37", "Si159": "H166 1.48, H165 1.48, H164 1.48, Si160 2.33", "Si160": "H162 1.48, H163 1.48, H161 1.55, Si159 2.33", "H161": "Si160 1.55, Si11 1.85"}, "loewdin_charges_e": {"Si11": 0.29, "Si159": 0.4, "Si160": 0.48, "H161": -0.09, "mean of all atoms": 0.03}, "gap_eV": {"r²SCAN+rVV10": 1.4, "HSE06-D3(BJ)": 1.82}, "dipole_e_Å": 0.47, "other_bonds_since_the_reactants": "Si11–H161 formed"}, {"state": "the path's start", "is": "a minimum", "energy_eV": -0.37, "lengths_Å": {"Si159–Si12": 4.38, "Si160–Si11": 3.63, "Si159–Si160": 2.34}}, {"state": "the saddle", "is": "a saddle", "energy_eV": -0.04, "lengths_Å": {"Si159–Si12": 3.32, "Si160–Si11": 2.85, "Si159–Si160": 2.45}, "angles_deg": {"Si160–Si159–Si12": 111, "Si159–Si160–Si11": 63}, "imaginary_wavenumber_per_cm": 120, "stiff_vibrations_per_cm": [2106, 2197, 2222, 2239, 2249, 2271], "bonded_neighbours_Å": {"Si11": "Ge23 2.38, Ge27 2.39, Si12 2.41, Si159 2.78, Si160 2.85", "Si12": "Si11 2.41, Ge24 2.41, Ge28 2.42", "Si159": "H164 1.48, H166 1.48, H165 1.50, Si160 2.45, Si11 2.78", "Si160": "H163 1.48, H161 1.48, H162 1.49, Si159 2.45, Si11 2.85"}, "loewdin_charges_e": {"Si11": 0.22, "Si12": -0.13, "Si159": 0.44, "Si160": 0.44, "mean of all atoms": 0.03}, "gap_eV": {"r²SCAN+rVV10": 1.28, "HSE06-D3(BJ)": 1.7}, "dipole_e_Å": 0.38}, {"state": "the path's end", "is": "a minimum", "energy_eV": -2.63, "lengths_Å": {"Si159–Si12": 2.35, "Si160–Si11": 2.33, "Si159–Si160": 4.31}, "stiff_vibrations_per_cm": [2197, 2199, 2206, 2209, 2210, 2211], "bonded_neighbours_Å": {"Si11": "Si160 2.33, Si12 2.40, Ge23 2.38, Ge27 2.39", "Si12": "Si159 2.35, Si11 2.40, Ge24 2.37, Ge28 2.37", "Si159": "H164 1.49, H166 1.49, H165 1.49, Si12 2.35", "Si160": "H162 1.49, H161 1.49, H163 1.49, Si11 2.33"}, "loewdin_charges_e": {"Si11": 0.06, "Si12": 0.05, "Si159": 0.4, "Si160": 0.4, "mean of all atoms": 0.03}, "gap_eV": {"r²SCAN+rVV10": 1.77, "HSE06-D3(BJ)": 2.19}, "dipole_e_Å": 0.24}]}, "structures": {"about": "Positions in Å of the reacting groups and the atoms that hold them, with the vacuum along +z. The slab is periodic in its plane, so two bonded atoms may be printed a cell apart. The minima and saddles are r²SCAN+rVV10's.", "the path's start": "Si11 8.82 7.71 15.05; Si12 11.03 7.74 15.78; Ge23 7.79 5.75 14.27; Ge24 11.45 5.87 14.30; Ge27 7.82 9.66 14.15; Ge28 11.41 9.54 14.19; Si159 8.55 6.00 18.94; Si160 6.69 6.95 17.88; H161 5.96 5.99 17.02; H162 5.75 7.49 18.91; H163 7.11 8.10 17.02; H164 9.09 6.99 19.91; H165 8.12 4.79 19.68; H166 9.61 5.64 17.97", "the saddle": "Si11 8.75 7.72 15.24; Si12 11.10 7.73 15.78; Ge23 7.83 5.76 14.24; Ge24 11.45 5.88 14.28; Ge27 7.85 9.65 14.15; Ge28 11.41 9.52 14.19; Si159 8.64 7.60 18.01; Si160 6.45 7.69 16.92; H161 5.99 6.37 17.43; H162 5.97 8.82 17.76; H163 5.95 7.89 15.55; H164 9.40 8.86 18.17; H165 7.74 7.48 19.20; H166 9.42 6.34 17.94", "the path's end": "Si11 8.45 7.73 15.49; Si12 10.85 7.72 15.48; Ge23 7.81 5.80 14.25; Ge24 11.46 5.79 14.22; Ge27 7.83 9.62 14.17; Ge28 11.42 9.60 14.14; Si159 11.87 7.80 17.59; Si160 7.55 7.80 17.63; H161 7.95 6.59 18.40; H162 8.02 9.00 18.37; H163 6.07 7.84 17.55; H164 12.74 8.99 17.69; H165 10.85 7.86 18.67; H166 12.70 6.58 17.80"}, "run_times": ["relaxations with the learned potential PET-MAD and D3(BJ) (158 atoms): 40 s on 8 vCPUs (AMD EPYC).", "r²SCAN+rVV10 relaxation in our DFT code, with the learned potential PET-MAD choosing the steps, 6 runs (158 to 166 atoms): 155 to 295 s each on 16 vCPUs (Intel Xeon).", "r²SCAN+rVV10 single point in our DFT code, with a search for lower electronic states, 9 runs (158 to 166 atoms): 266 to 1,531 s each on 16 vCPUs (AMD EPYC, Intel Xeon).", "search for the step's paths with the learned potential PET-MAD and D3(BJ) (166 atoms): 2,978 s on 16 vCPUs (Intel Xeon).", "r²SCAN+rVV10 relaxation of a molecule in our DFT code, with the learned potential PET-MAD choosing the steps (8 atoms): 16 s on 8 vCPUs (AMD EPYC).", "r²SCAN+rVV10 single point of a molecule in our DFT code, with a search for lower electronic states (8 atoms): 25 s on 8 vCPUs (AMD EPYC).", "r²SCAN+rVV10 search for saddles and their ends in our DFT code, with the learned potential PET-MAD choosing the steps (166 atoms): 5,423 s on 16 vCPUs (Intel Xeon).", "rev-vdW-DF2 single point of a molecule in our DFT code, with a search for lower electronic states (8 atoms): 11 s on 8 vCPUs (AMD EPYC).", "RPBE single point of a molecule in our DFT code, with a search for lower electronic states (8 atoms): 6 s on 8 vCPUs (AMD EPYC).", "HSE06-D3(BJ) single point of a molecule in our DFT code, with a search for lower electronic states (8 atoms): 13 s on 8 vCPUs (AMD EPYC).", "rev-vdW-DF2 single point in our DFT code, with a search for lower electronic states (158 atoms): 361 s on 16 vCPUs (Intel Xeon).", "RPBE single point in our DFT code, with a search for lower electronic states (158 atoms): 254 s on 16 vCPUs (Intel Xeon).", "a run of our DFT code that needed more memory (158 atoms): 655 s on 16 vCPUs (Intel Xeon).", "HSE06-D3(BJ) single point in our DFT code, with a search for lower electronic states (158 atoms): 33 s on one H100.", "rev-vdW-DF2 single points on 3 structures in our DFT code, with a search for lower electronic states (166 atoms): 430 s on 16 vCPUs (AMD EPYC).", "RPBE single points on 3 structures in our DFT code, with a search for lower electronic states (166 atoms): 1,452 s on 16 vCPUs (Intel Xeon).", "HSE06-D3(BJ) single points on 3 structures in our DFT code, with a search for lower electronic states (166 atoms): 121 s on one H100.", "r²SCAN+rVV10 force constants by finite differences in our DFT code, 4 runs (158 to 166 atoms): 2,748 to 5,860 s each on 16 vCPUs (Intel Xeon, Intel Xeon 6975P-C).", "r²SCAN+rVV10 force constants by finite differences in our DFT code (8 atoms): 80 s on 8 vCPUs (AMD EPYC).", "single points of a molecule or a capped cluster in HSE06-D3(BJ), ωB97M-V, r²SCAN+rVV10, in a triple-zeta basis, in our DFT code, 5 runs (8 to 29 atoms): 5 to 73 s each on 8 vCPUs (AMD EPYC)."]}